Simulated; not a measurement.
{"formula": "SrPd2AlSn", "space_group": "P4/nmm", "property": "optical response and colour of a metal", "method": {"name": "r²SCAN", "program": "dft", "known_error": "In our tests on 21 metals, its reflectance near 633 nm missed the measured one by 4 percentage points in the median, but by 19 to 28 in copper, TiN and AuAl₂, and in an earlier test by 38 in VN."}, "notes": ["The spectrum is that of independent particles, without local fields or spin–orbit coupling. The free electrons' damping isn't calculated, but taken as 0.1 eV. The transitions between bands are smeared by 0.1 eV, and their lifetimes, which would smooth peaks and dips, are left out.", "A reflectance is a flat surface's at normal incidence, and the colour is that of its mirror reflection in daylight. They and ε are means over polarisations. The film is free-standing and has that mean ε, and the sunlight is AM1.5G. The sphere is far smaller than the wavelength, and a value for a range is a mean over photon energy.", "The lowest plasmon is taken as the first energy at which ε₁ rises through zero with an ε₂ under 2, or under 5 if that zero is sharp. The strongest peak of energy loss can lie far higher. Over 8 eV ε₁ often grazes zero, so the plasmon can be many eV wide, and another zero could have counted. Its energy hasn't been tested against measurement."], "values": {"unscreened_plasma_energy_of_free_electrons_eV": 5.02, "least_unscreened_plasma_energy_over_polarisations_eV": 4.47, "polarisation_of_plasmon_and_onset": "across c", "lowest_plasmon_eV": 12.18, "interband_onset_eV": null, "reflectance_percent": {"450 nm": 50, "550 nm": 56, "633 nm": 68, "650 nm": 70}, "permittivity_at_633_nm": {"ε1": -8.8, "ε2": 7.6}, "interband_ε2": {"0.5 eV": 93, "0.75 eV": 46, "1 eV": 24, "1.25 eV": 17, "1.5 eV": 12, "2 eV": 7.0, "3 eV": 5.5, "5 eV": 5.7}, "plasmonic_quality_−ε1/ε2_at_633_nm": 1.2, "colour_CIELAB": {"L*": 81, "a*": 3, "b*": 9, "C*": 9}, "sunlight_absorbed_by_an_opaque_piece_percent": 31, "daylight_through_a_10_nm_film_percent": 46, "width_of_hyperbolic_range_eV": 0.0, "absorption_of_a_small_sphere_in_water_um2_per_um3": {"400 to 700 nm": 36, "700 to 1350 nm": 4.8}, "mean_interband_ε2_from_800_to_2500_nm": 33}, "structure": {"origin_choice": 2, "cell": {"a": 4.531, "c": 10.577}, "sites": [["Sr", "2c", 0.25, 0.25, 0.2495], ["Pd", "2a", 0.75, 0.25, 0], ["Pd", "2c", 0.25, 0.25, 0.6103], ["Al", "2b", 0.75, 0.25, 0.5], ["Sn", "2c", 0.25, 0.25, 0.8663]], "relaxed_in": "r²SCAN", "starting_structure": "a calculated one from the Open Quantum Materials Database"}, "ground_state": {"method": "r²SCAN", "program": "dft", "energy_above_hull_meV_per_atom": 108, "magnetic_order": "none"}, "notes_on_the_results": {"notes": ["The free electrons' plasma energy is 5.02 eV (5.3 across c and 4.5 along c). The plasmon is given for light polarised across c, where the crystal conducts best. That polarisation's ε₁ first rises through zero at 4.20 eV, but with an ε₂ of 4.0 that is too damped to count as a plasmon. With such a loss a zero counts only if its width is under a fifth of its energy, and this one's width is 1.81 eV. The lowest zero that is sharp, or has little loss, is the plasmon at 12.18 eV.", "For light polarised across c, the ε₂ of the transitions between bands is already over 1 at 0.3 eV, the lowest energy that is looked at, so no onset is given. A clear window, in which it stays under 1 just above the plasmon, is looked for only where the plasmon lies under 5 eV.", "At 633 nm, by axis, ε is −7.4 + 8.4i across c and −12 + 6.0i along c. Depending on the polarisation, it reflects 63% across c and 79% along c, a contrast of 16 points.", "The absorption of a small sphere of it in water has no strong, clear peak between 0.5 and 5 eV. The sphere's plasmon needs ε₁ near −3.5 and a small ε₂.", "From 3.06 eV to 4.19 eV, ε₁ is negative for one polarisation and positive for another, and that is the widest of several such stretches. But to count as hyperbolic it has to be larger in size than ε₂ in both, and no such range is 0.05 eV wide. Within that stretch it comes nearest at 3.80 eV, where ε is −1.1 + 4.6i across c and 1.2 + 5.1i along c."]}, "run_times": {"this_property": ["r²SCAN single point with independent-particle optics (10 atoms, 294 k-points, 147-point k-mesh for the optics, 160 bands, k·p interpolation between the k-points): 2.0 min on 4 vCPUs (Intel Xeon)."]}}